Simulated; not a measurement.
{"formula": "TaPt5Zn4", "space_group": "P4/mmm", "property": "optical response and colour of a metal", "method": {"name": "r²SCAN", "program": "dft", "known_error": "In our tests on 21 metals, its reflectance near 633 nm missed the measured one by 4 percentage points in the median, but by 19 to 28 in copper, TiN and AuAl₂, and in an earlier test by 38 in VN."}, "notes": ["The spectrum is that of independent particles, without local fields or spin–orbit coupling. The free electrons' damping isn't calculated, but taken as 0.1 eV. The transitions between bands are smeared by 0.1 eV, and their lifetimes, which would smooth peaks and dips, are left out.", "A reflectance is a flat surface's at normal incidence, and the colour is that of its mirror reflection in daylight. They and ε are means over polarisations. The film is free-standing and has that mean ε, and the sunlight is AM1.5G. The sphere is far smaller than the wavelength, and a value for a range is a mean over photon energy.", "The lowest plasmon is taken as the first energy at which ε₁ rises through zero with an ε₂ under 2, or under 5 if that zero is sharp."], "values": {"unscreened_plasma_energy_of_free_electrons_eV": 5.88, "least_unscreened_plasma_energy_over_polarisations_eV": 5.78, "polarisation_of_plasmon_and_onset": "none, as they are those of the mean ε", "lowest_plasmon_eV": null, "interband_onset_eV": null, "reflectance_percent": {"450 nm": 54, "550 nm": 61, "633 nm": 62, "650 nm": 62}, "permittivity_at_633_nm": {"ε1": -6.0, "ε2": 19}, "interband_ε2": {"0.5 eV": 57, "0.75 eV": 40, "1 eV": 39, "1.25 eV": 36, "1.5 eV": 23, "2 eV": 18, "3 eV": 11, "5 eV": 7.8}, "plasmonic_quality_−ε1/ε2_at_633_nm": 0.31, "colour_CIELAB": {"L*": 82, "a*": -1, "b*": 6, "C*": 6}, "sunlight_absorbed_by_an_opaque_piece_percent": 35, "daylight_through_a_10_nm_film_percent": 25, "width_of_hyperbolic_range_eV": 0.0, "absorption_of_a_small_sphere_in_water_um2_per_um3": {"400 to 700 nm": 19, "700 to 1350 nm": 4.3}, "mean_interband_ε2_from_800_to_2500_nm": 38}, "structure": {"cell": {"a": 2.849, "c": 17.945}, "sites": [["Ta", "1a", 0, 0, 0], ["Pt", "1d", 0.5, 0.5, 0.5], ["Pt", "2h", 0.5, 0.5, 0.1087], ["Pt", "2h", 0.5, 0.5, 0.3055], ["Zn", "2g", 0, 0, 0.2095], ["Zn", "2g", 0, 0, 0.4028]], "relaxed_in": "r²SCAN", "starting_structure": "a calculated one from the Alexandria database"}, "ground_state": {"method": "r²SCAN", "program": "dft", "energy_above_hull_meV_per_atom": 8, "magnetic_order": "none"}, "notes_on_the_results": {"notes": ["The free electrons' plasma energy is 5.88 eV (5.8 across c and 6.1 along c). The mean ε₁ first rises through zero at 4.43 eV, but with an ε₂ of 8.1 that is too damped to count as a plasmon. The mean ε has no plasmon up to 24 eV.", "The mean ε₂ of the transitions between bands is already over 1 at 0.3 eV, the lowest energy that is looked at, so no onset is given.", "At 633 nm, by axis, ε is −1.2 + 21i across c and −15 + 15i along c. Depending on the polarisation, it reflects 56% across c and 73% along c, a contrast of 18 points by the unrounded values.", "The absorption of a small sphere of it in water has no strong, clear peak between 0.5 and 5 eV, but rises to 53 μm² per μm³ by 5 eV. The sphere's plasmon needs ε₁ near −3.5 and a small ε₂.", "From 4.07 eV to 4.82 eV, ε₁ is negative for one polarisation and positive for another, and that is the widest of several such stretches. But to count as hyperbolic it has to be larger in size than ε₂ in both, and no such range is 0.05 eV wide. Within that stretch it comes nearest at 4.18 eV, where ε is −0.72 + 9.1i across c and 0.57 + 7.0i along c."]}, "run_times": {"this_property": ["r²SCAN single point with independent-particle optics (10 atoms, 484 k-points, 242-point k-mesh for the optics, 153 bands, k·p interpolation between the k-points): 2.4 min on 4 vCPUs (AMD EPYC)."]}}